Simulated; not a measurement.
{"formula": "Sc6PtGa2", "space_group": "Immm", "property": "plasma frequency and Fermi velocity", "method": {"name": "r²SCAN", "program": "The DFT code and BoltzTraP2 26.3.1", "known_error": "In our tests on 28 metals, its plasma frequencies missed the measured ones by 13% in the median and were mostly too high, most of all in the magnets Fe and FeSn, at 1.7 and 2.6 times the measured."}, "notes": ["BoltzTraP2 interpolated the bands from 1728 irreducible k-points. The sums over the Fermi surface are at 300 K, without spin–orbit coupling. The plasma frequency is Drude's, unscreened. All electrons are taken to have one mean free path λ, which isn't calculated. Correlations that make electrons heavier are left out.", "These are the figures of the magnetic order that is given, and can change much with that order."], "caution": "The crystal's structure or ground state is in some doubt; see the notes after the results.", "structure": {"cell": {"a": 8.789, "b": 9.018, "c": 9.381}, "sites": [["Sc", "8l", 0, 0.2882, 0.3279], ["Sc", "8m", 0.1901, 0, 0.2583], ["Sc", "8n", 0.1781, 0.267, 0], ["Pt", "2a", 0, 0, 0], ["Pt", "2c", 0.5, 0.5, 0], ["Ga", "4e", 0.3447, 0, 0], ["Ga", "4j", 0.5, 0, 0.3707]], "relaxed_in": "r²SCAN", "starting_structure": "a calculated one from the Alexandria database"}, "values": {"plasma_frequency_eV": 1.87, "rms_fermi_velocity_1e5_m_per_s": 2.12, "resistivity_times_mean_free_path_1e-16_ohm_m2": 34.1, "lowest_plasma_frequency_eV": 0.98, "highest_plasma_frequency_eV": 2.37, "resistivity_times_mean_free_path_along_best_axis_1e-16_ohm_m2": 25.8, "resistivity_times_mean_free_path_along_worst_axis_1e-16_ohm_m2": 91.2, "spin_polarisation_of_current_percent": -15}, "ground_state": {"method": "r²SCAN", "program": "dft", "energy_above_hull_meV_per_atom": 54, "magnetic_order": "ferromagnetic"}, "notes_on_the_results": {"notes": ["The plasma frequency is 2.37 eV along a, 1.99 along c and 0.98 along b, with a root mean square of 1.87.", "The resistivity times λ is 25.8 × 10⁻¹⁶ Ω m² along c, 26.3 along a and 91.2 along b, with a harmonic mean of 34.1.", "The mean plasma frequency is 1.22 eV for the majority spin and 1.42 eV for the minority spin, which add in squares. In these sums the two spins have 0.28 and 0.33 states per eV and atom, with root-mean-square velocities of 2.04 and 2.19 × 10⁵ m/s. With one relaxation time, the current's spin polarisation is 15%, in favour of the minority spin.", "The remaining notes are on the crystal's structure and ground state.", "DFT often gives a metal weak moments that the real one lacks, so this one's may not be real."]}, "run_times": {"this_property": ["r²SCAN single point with band energies, 12 runs (18 atoms, 256 k-points, spin-polarised): from 42 s (bands at 102 k-points) to 3.7 min (bands at 576 k-points) on 16 vCPUs, summing to 23 min.", "BoltzTraP2, band interpolation and Boltzmann transport, 5 runs (18 atoms, 20 bands): from 5 s (38 irreducible k-points) to 24 s (1,728 irreducible k-points) on 4 vCPUs (Intel Xeon), summing to 51 s.", "Together these used 6.2 vCPU-hours."]}}